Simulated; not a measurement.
{"title": "First ligand exchange, on Ge(100)-(2×1), with one OH and one H on each dimer, and every OH on the same side of the row: Zr(NMe₂)₄ binds at O–H and loses NMe₂ as HNMe₂", "sort": "first ligand exchange", "process": "Steps of this sort occur in a precursor's half-cycle of atomic layer deposition. These molecules and this surface are one of many combinations that were calculated for comparison, and need not be a working process.", "equation": "O–H* + Zr(NMe₂)₄ → O–Zr(NMe₂)₃* + HNMe₂", "notation": "A star marks what is bound to the surface. NMe₂ is dimethylamido.", "surface": "Ge(100)-(2×1), with one OH and one H on each dimer, and every OH on the same side of the row", "molecules": ["Zr(NMe₂)₄, tetrakis(dimethylamido)zirconium (TDMAZ)", "HNMe₂, dimethylamine"], "series": [{"series": "on several surfaces: Zr(NMe₂)₄ binds at X–H and loses NMe₂ as HNMe₂", "what_changes": "the surface", "here": "Ge(100)-(2×1), with one OH and one H on each dimer, and every OH on the same side of the row"}, {"series": "on Ge(100)-(2×1), with one OH and one H on each dimer, and every OH on the same side of the row: M(NMe₂)₄ binds at O–H and loses NMe₂ as HNMe₂", "what_changes": "the central atom M", "here": "Zr"}, {"series": "on Ge(100)-(2×1), with one OH and one H on each dimer, and every OH on the same side of the row: ZrL₄ binds at O–H and loses L as HL", "what_changes": "the ligand L", "here": "NMe₂"}, {"series": "on Ge(100)-(2×1), with one OH and one H on each dimer, and every OH on the same side of the row: a precursor of Zr binds at O–H and loses NMe₂ as HNMe₂", "what_changes": "the rest of the precursor", "here": "Zr(NMe₂)₄"}], "method": {"slab": "The slab was cut from the bulk crystal, with 7 atomic layers and an H-capped back. The lowest 2 layers and their H are held. The best arrangements from annealing with the learned potential PET-MAD-S were at most 0.01 eV lower in DFT. The cell has r²SCAN+rVV10's own lattice constants. For this record DFT relaxed all but the 32 held atoms of the slab's 84 (Ge₅₆H₂₄O₄), in a periodic cell of 11.31 by 11.31 Å at 90° (1.28 nm²) that is 32.5 Å high.", "dft": "Plane-wave PAW DFT in our DFT code, with a cutoff of 540 eV (around which the plane waves fade out), a 2×2 mesh of k-points shifted from Γ by 0.5 and 0.5 of a step, Gaussian smearing of 0.01 eV and a dipole correction. Each gas is one molecule in a box, at the same cutoff. Structures were converged on r²SCAN+rVV10's own forces, to 0.03 eV/Å unless a doubt says otherwise, by our optimiser, in which a learned potential only chooses the next point. Each energy is then a single point with a search for lower electronic states, magnetic ones included. The values in HSE06-D3(BJ), rev-vdW-DF2 and RPBE are such single points on r²SCAN+rVV10's structures, and not those methods' own minima or saddles. RPBE has no dispersion term, so can put a state that dispersion binds, as it does a large adsorbed molecule, far too high.", "search": "Paths were searched with the potential PET-MAD (PET-MAD-S 1.6, learned from r²SCAN without spin), with D3(BJ) added. From 6 choices of reacting atoms it relaxed 221 poses with the bonds half made, tried to climb from 32 of them to saddles, and drove the bonds from 20 other starts, and found 49 paths, repeats included. The choices were of these sorts: at an OH bonded to one Ge, with that group's own hydrogen; at an OH bonded to one Ge, with that group's own hydrogen, from a start that also touches an OH bonded to one Ge. A second learned potential made 161 further searches for saddles and relaxed 200 poses of the adsorbed gas. 4 of the lowest paths were then tried in DFT. The record gives one that runs downhill from the gas if there is one, and otherwise the lowest, preferring those without side reactions. A lower path, or another reaction altogether, may exist. Any barrier between the gas and the path's start wasn't searched for in DFT.", "clusters": "A value “on a cluster” is the slab's in HSE06-D3(BJ), plus the named method's less HSE06-D3(BJ)'s on C8H36Ge5N4O3Zr, which is cut from each structure around the reacting atoms, with H on its 9 cut bonds. A gas is its own cluster. Those runs are our DFT code's, all-electron and scalar-relativistic, with the functionals in x2c-TZVPPall with added diffuse functions, and with no counterpoise correction. Whatever the cluster leaves out, such as most of a molecule's binding by dispersion, stays the hybrid's. As a test of the cut, the change from r²SCAN+rVV10 to HSE06-D3(BJ) in the reaction energy differs by 0.14 eV between cluster and slab, or 11% of that value.", "zero_point_terms": "They are harmonic, from the vibrations of 19 atoms at and around the reacting bonds, with all the others held. Each is for r²SCAN+rVV10's own states, and needn't suit a method whose value is between others. None is given for a value whose free molecule isn't wholly among those atoms.", "warnings": "The optimiser's points go through the program's interface for dynamics, which can warn of a trajectory's energy whenever the search jumps to an unrelated structure. A real change of electronic state at a given structure shows against its single point, and is then listed as a doubt."}, "known_errors": ["This sort of step missed our check against measurements. Against 4 measured apparent activation energies, of silanes with silica's OH and of water with Al–CH₃, with zero-point terms added, r²SCAN+rVV10 was off by 0.27 eV on average (31% of their mean size), and too low in 2. On the same structures the error was 0.26 eV (30%) in HSE06-D3(BJ), 0.28 eV (33%) in rev-vdW-DF2, 0.48 eV (56%) in RPBE. Of 5 differences over 0.3 eV between those cases, r²SCAN+rVV10 had the right sign in 3, and was off by 0.45 eV (55%) on average. One reference was measured in supercritical CO₂, and one is our slope through two measured rates. No barrier of a metal precursor, or on a nitride, was checked. As a rough test of energies, one molecule's ligand exchanges in r²SCAN+rVV10 released this share of a whole cycle's measured heat, which includes the film's condensation: 72% for Al₂O₃.", "In 97 random steps of this kind, searched with one potential, a second search with twice the tries found a path more than 0.1 eV lower, or one with no barrier, in 16, where barriers averaged 0.9 eV. Three slower ones hadn't ended, and neither search can find a mechanism that wasn't among its routes.", "On our structures, mostly of non-metals, VASP's single points repeated 133 of r²SCAN+rVV10's barriers to 0.008 eV on average (1% of their mean size), and 159 reaction energies to 0.012 eV (1%). A finer k-mesh moved such values by under 0.01 eV on average (under 1%), and by 0.17 eV at most.", "Energies are electronic ones, extrapolated to no smearing, with no zero-point, thermal or entropy terms and no spin–orbit coupling. They hold for this slab and coverage, and the slab's size wasn't varied for this case."], "reacting_bonds": {"site_and_mechanism": "at an OH bonded to one Ge, with that group's own hydrogen, from a start that also touches an OH bonded to one Ge (as the search began, since a pair that it drew together doesn't meet on the path)", "bonds_to_form": ["H76–N96", "Zr85–O75"], "bonds_to_break": ["O75–H76"], "pairs_that_the_search_drew_together": ["Zr85–O73"], "bonds_free_to_break_or_stay": ["Zr85–N96"]}, "outcome": "No barrier was found along this path. DFT followed it downhill to the reacted state. It starts 0.15 eV below the reactants apart, with the gas's nearest atom 2.7 Å from one of the surface's. The gas can also stay whole, as the adsorbed complex, and the barrier from that is unknown. The path's largest rise is from the path's end to the products apart.", "values": [{"quantity": "barrier from the path's start to its end", "definition": "No saddle was found, in r²SCAN+rVV10. The other methods didn't test that.", "eV": {"r²SCAN+rVV10": 0.0}}, {"quantity": "largest rise", "definition": "Each method's own largest rise from one state to a later one, between the reactants and the products, among the states that it calculated, but for the adsorbed complex. In r²SCAN+rVV10 it's from the path's end to the products apart.", "eV": {"r²SCAN+rVV10": 0.96, "HSE06-D3(BJ)": 0.88, "rev-vdW-DF2": 0.84, "RPBE": 0.0, "ωB97M-V on a cluster": 0.98}, "agreement": "The slab's 3 methods with dispersion span 0.12 eV, or 12% of r²SCAN+rVV10's value.", "zero_point_term_to_add_eV": {"r²SCAN+rVV10": -0.08}}, {"quantity": "adsorption energy", "definition": "The energy of the adsorbed complex less that of the reactants apart. It's negative where the gas binds, before it reacts. Only places near the reacting sites were searched.", "eV": {"r²SCAN+rVV10": -1.35, "HSE06-D3(BJ)": -1.36, "rev-vdW-DF2": -1.16, "RPBE": 0.62, "ωB97M-V on a cluster": -1.39}, "agreement": "The slab's 3 methods with dispersion agree on the sign, and span 0.20 eV, or 15% of r²SCAN+rVV10's value. RPBE, without dispersion, has the opposite sign to r²SCAN+rVV10."}, {"quantity": "reaction energy", "definition": "The energy of the products apart less that of the reactants apart. It's negative where the step releases energy. The surface after was relaxed from this path's end, and may not be in its lowest form.", "eV": {"r²SCAN+rVV10": -1.31, "HSE06-D3(BJ)": -1.44, "rev-vdW-DF2": -1.22, "RPBE": -0.59, "ωB97M-V on a cluster": -1.47}, "agreement": "The slab's 3 methods with dispersion agree on the sign, and span 0.22 eV, or 17% of r²SCAN+rVV10's value. RPBE, without dispersion, has the same sign as r²SCAN+rVV10."}, {"quantity": "reaction energy to the lowest product found", "definition": "The same equation's energy, to the lowest product of a separate search over sites and conformers, which a learned potential proposed and DFT relaxed. No path to that product was calculated. This case's series take this value. Its route or site, before it relaxed: at an OH bonded to one Ge, with that group's own hydrogen. In it O81 is bonded to Ge55 and Zr85; Zr85 is bonded to O81, N114, N87 and N105.", "eV": {"r²SCAN+rVV10": -1.5, "HSE06-D3(BJ)": -1.63, "rev-vdW-DF2": -1.4, "RPBE": -0.73}, "agreement": "The slab's 3 methods with dispersion agree on the sign, and span 0.23 eV, or 15% of r²SCAN+rVV10's value. RPBE, without dispersion, has the same sign as r²SCAN+rVV10."}, {"quantity": "reaction energy before anything leaves", "definition": "The energy of the path's end less that of the reactants apart.", "eV": {"r²SCAN+rVV10": -2.27, "HSE06-D3(BJ)": -2.32, "rev-vdW-DF2": -2.05, "RPBE": -0.38, "ωB97M-V on a cluster": -2.46}, "agreement": "The slab's 3 methods with dispersion agree on the sign, and span 0.27 eV, or 12% of r²SCAN+rVV10's value. RPBE, without dispersion, has the same sign as r²SCAN+rVV10."}, {"quantity": "desorption energy of what leaves", "definition": "The energy of the products apart less that of the path's end. It includes the surface's relaxation afterwards, and no barrier to it was searched for.", "eV": {"r²SCAN+rVV10": 0.96, "HSE06-D3(BJ)": 0.88, "rev-vdW-DF2": 0.84, "RPBE": -0.22, "ωB97M-V on a cluster": 0.98}, "agreement": "The slab's 3 methods with dispersion agree on the sign, and span 0.12 eV, or 12% of r²SCAN+rVV10's value. RPBE, without dispersion, has the opposite sign to r²SCAN+rVV10.", "zero_point_term_to_add_eV": {"r²SCAN+rVV10": -0.08}}], "states": {"about": "All of these are r²SCAN+rVV10's, unless a key names another method. An atom's number is its place in the cell, and a bonded neighbour is any atom within about 1.3 times the sum of the covalent radii, which at a saddle can be a mere contact. Energies count from the surface before the step, with any arriving gas far away. Stiff vibrations are the harmonic ones above 1300 cm⁻¹, of the atoms around the reacting bonds alone. Bader's charges are left out where their basins were doubtful, and on a slab with covalent bonds between like atoms, where their signs can mislead. Löwdin's are on another scale, and are too positive by the electrons that their orbitals miss, as their mean shows. A slab's gap and edges are those of the whole thin slab at its k-points, surface states and underside included, so they aren't the material's own. Those points omit Γ, so they can overstate even the slab's gap, and serve only to compare states. Where a molecule has no bound empty level, its LUMO is a state of its box. The dipole is the whole cell's, and is positive where its positive end is on top.", "in_order": [{"state": "the surface before the step", "is": "a minimum", "lengths_Å": {"O75–H76": 0.96}, "stiff_vibrations_per_cm": [3788, 3793], "bonded_neighbours_Å": {"O73": "H74 0.96, Ge49 1.80", "O75": "H76 0.96, Ge50 1.80", "H76": "O75 0.96"}, "loewdin_charges_e": {"O73": -0.72, "O75": -0.73, "H76": 0.42, "mean of all atoms": 0.03}, "gap_eV": {"r²SCAN+rVV10": 1.4, "HSE06-D3(BJ)": 1.8}, "band_edges_from_the_vacuum_eV": {"r²SCAN+rVV10": {"highest_filled": -5.07, "lowest_empty": -3.67}, "HSE06-D3(BJ)": {"highest_filled": -5.31, "lowest_empty": -3.5}}, "dipole_e_Å": -0.13}, {"state": "the arriving gas", "is": "a molecule of ZrC₈H₂₄N₄", "lengths_Å": {"Zr85–N96": 2.06}, "bonded_neighbours_Å": {"Zr85": "N114 2.06, N96 2.06, N105 2.06, N87 2.06", "N96": "C95 1.44, C97 1.45, Zr85 2.06"}, "loewdin_charges_e": {"Zr85": 1.33, "N96": -0.43, "mean of all atoms": 0.04}, "homo_lumo_gap_eV": {"r²SCAN+rVV10": 4.14, "HSE06-D3(BJ)": 4.75}}, {"state": "the adsorbed complex", "is": "a minimum off the path, the lowest that was found with the gas whole, which may lie at another site", "energy_eV": -1.35, "lengths_Å": {"Zr85–N96": 2.07, "Zr85–O83": 2.4, "N114–H74": 1.72}, "bonded_neighbours_Å": {"H74": "O73 1.01", "O83": "H84 0.98, Ge56 1.83, Zr85 2.40", "Zr85": "N105 2.06, N96 2.07, N87 2.08, N114 2.16, O83 2.40", "N96": "C95 1.44, C97 1.45, Zr85 2.07", "N114": "C113 1.45, C115 1.47, Zr85 2.16"}, "loewdin_charges_e": {"H74": 0.36, "O83": -0.69, "Zr85": 1.35, "N96": -0.42, "N114": -0.46, "mean of all atoms": 0.03}, "gap_eV": {"r²SCAN+rVV10": 0.79, "HSE06-D3(BJ)": 1.51}, "dipole_e_Å": -0.21, "other_bonds_since_the_reactants": "O83–Zr85 formed"}, {"state": "the path's start", "is": "no minimum, but the point from which DFT's free relaxation began, as the potential's search placed it", "energy_eV": -0.15, "lengths_Å": {"H76–N96": 3.65, "Zr85–O75": 4.4, "O75–H76": 0.96, "Zr85–O73": 5.87, "Zr85–N96": 2.07}}, {"state": "the path's end", "is": "a minimum", "energy_eV": -2.27, "lengths_Å": {"H76–N96": 1.02, "Zr85–O75": 2.01, "O75–H76": 2.95, "Zr85–O73": 4.74, "Zr85–N96": 2.5}, "bonded_neighbours_Å": {"O73": "H74 0.97, Ge49 1.79", "O75": "Ge50 1.74, Zr85 2.01", "H76": "N96 1.02", "Zr85": "O75 2.01, N105 2.06, N114 2.08, N87 2.08, N96 2.50", "N96": "H76 1.02, C97 1.47, C95 1.47, Zr85 2.50"}, "loewdin_charges_e": {"O73": -0.7, "O75": -0.74, "H76": 0.31, "Zr85": 1.39, "N96": -0.37, "mean of all atoms": 0.03}, "gap_eV": {"r²SCAN+rVV10": 0.77, "HSE06-D3(BJ)": 1.47}, "dipole_e_Å": 0.02}, {"state": "the surface after the step", "is": "a minimum", "lengths_Å": {"Zr85–O75": 2.0, "Zr85–O73": 4.59}, "stiff_vibrations_per_cm": [3708], "bonded_neighbours_Å": {"O73": "H74 0.97, Ge49 1.80", "O75": "Ge50 1.75, Zr85 2.00", "Zr85": "O75 2.00, N114 2.03, N105 2.04, N87 2.06, C115 2.89"}, "loewdin_charges_e": {"O73": -0.71, "O75": -0.75, "Zr85": 1.37, "mean of all atoms": 0.03}, "gap_eV": {"r²SCAN+rVV10": 1.37, "HSE06-D3(BJ)": 1.78}, "band_edges_from_the_vacuum_eV": {"r²SCAN+rVV10": {"highest_filled": -4.81, "lowest_empty": -3.44}, "HSE06-D3(BJ)": {"highest_filled": -5.07, "lowest_empty": -3.3}}, "dipole_e_Å": 0.03}, {"state": "the leaving gas", "is": "a molecule of C₂H₇N", "lengths_Å": {"H76–N96": 1.01}, "bonded_neighbours_Å": {"H76": "N96 1.01", "N96": "H76 1.01, C97 1.45, C95 1.45"}, "loewdin_charges_e": {"H76": 0.31, "N96": -0.41, "mean of all atoms": 0.04}, "homo_lumo_gap_eV": {"r²SCAN+rVV10": 5.15, "HSE06-D3(BJ)": 5.6}}]}, "structures": {"about": "Positions in Å of the reacting groups and the atoms that hold them, with the vacuum along +z. The slab is periodic in its plane, so two bonded atoms may be printed a cell apart. The minima and saddles are r²SCAN+rVV10's.", "the path's start": "Ge49 6.16 5.10 15.28; Ge50 9.05 7.94 15.29; O73 5.61 5.49 16.94; H74 4.89 4.89 17.19; O75 8.57 8.42 16.95; H76 9.30 8.38 17.57; Zr85 8.51 8.09 21.33; C86 8.93 8.09 24.39; N87 8.00 8.37 23.32; C88 6.74 8.86 23.81; H89 9.14 8.99 24.99; H90 8.56 7.32 25.07; H91 9.89 7.74 23.99; H92 6.24 8.14 24.47; H93 6.06 9.09 22.99; H94 6.87 9.79 24.40; C95 11.25 9.34 20.36; N96 9.95 9.53 20.97; C97 9.92 10.76 21.75; H98 12.05 9.23 21.11; H99 11.26 8.45 19.73; H100 11.53 10.20 19.73; H101 8.93 10.90 22.21; H102 10.13 11.64 21.14; H103 10.66 10.74 22.57; C104 10.69 6.02 21.67; N105 9.43 6.27 21.01; C106 8.92 5.08 20.37; H107 11.07 6.93 22.15; H108 11.46 5.69 20.95; H109 10.62 5.24 22.44; H110 7.99 5.30 19.83; H111 9.64 4.68 19.64; H112 8.71 4.28 21.09; C113 5.90 7.21 20.83; N114 6.79 8.18 20.23; C115 6.19 8.89 19.12; H116 6.37 6.73 21.70; H117 4.97 7.68 21.20; H118 5.62 6.40 20.15; H119 6.90 9.62 18.72; H120 5.93 8.20 18.31; H121 5.28 9.41 19.42", "the path's end": "Ge49 6.15 5.05 15.26; Ge50 9.06 7.93 15.33; O73 5.55 5.27 16.94; H74 4.81 4.66 17.08; O75 8.79 8.40 16.98; H76 10.70 10.16 18.37; Zr85 8.10 8.79 18.83; C86 6.54 11.23 19.96; N87 7.66 10.79 19.16; C88 8.26 11.90 18.45; H89 6.85 11.94 20.75; H90 5.78 11.74 19.36; H91 6.06 10.37 20.45; H92 7.51 12.46 17.88; H93 9.00 11.54 17.73; H94 8.75 12.62 19.12; C95 11.39 8.36 18.91; N96 10.48 9.49 19.11; C97 10.73 10.14 20.40; H98 11.17 7.59 19.66; H99 11.23 7.93 17.92; H100 12.44 8.65 19.01; H101 10.07 10.99 20.52; H102 11.77 10.47 20.50; H103 10.52 9.42 21.20; C104 8.27 7.79 21.89; N105 8.42 7.58 20.47; C106 8.67 6.20 20.13; H107 8.05 8.84 22.10; H108 9.17 7.51 22.45; H109 7.44 7.19 22.30; H110 8.75 6.08 19.04; H111 9.60 5.81 20.57; H112 7.85 5.54 20.46; C113 5.23 7.43 19.46; N114 6.13 8.15 18.60; C115 5.46 8.61 17.41; H116 5.76 7.07 20.34; H117 4.40 8.07 19.80; H118 4.78 6.57 18.95; H119 6.16 9.13 16.74; H120 5.01 7.78 16.84; H121 4.65 9.33 17.64"}, "run_times": ["search for the step's paths with the learned potential PET-MAD and D3(BJ) (121 atoms): 4,576 s on 16 vCPUs (AMD EPYC).", "first guesses at the step's saddles with the learned potential PET-MAD and D3(BJ) (121 atoms): 338 s on 16 vCPUs (Intel Xeon).", "searches for saddles and their ends with a learned potential, and not DFT, 3 runs (121 atoms): 29 to 127 s each on one shared H100.", "turning groups about their bonds, with no energies: 3 s on 4 vCPUs (Intel Xeon).", "relaxations with a learned potential, and not DFT, 2 runs (111 to 121 atoms): 40 to 50 s each on one shared H100.", "checks of the proposed structures with the learned potential PET-MAD and D3(BJ), 2 runs (121 atoms): 71 to 407 s each on 8 vCPUs (AMD EPYC, Intel Xeon).", "r²SCAN+rVV10 relaxation in our DFT code, with the learned potential PET-MAD choosing the steps, 10 runs (84 to 121 atoms): 90 to 964 s each on 16 vCPUs (AMD EPYC, Intel Xeon).", "r²SCAN+rVV10 single point in our DFT code, with a search for lower electronic states, 12 runs (84 to 121 atoms): 169 to 1,236 s each on 16 vCPUs (AMD EPYC, AMD EPYC 9755, Intel Xeon, Intel Xeon 6975P-C).", "r²SCAN+rVV10 relaxation of a molecule in our DFT code, with the learned potential PET-MAD choosing the steps (37 atoms): 56 s on 16 vCPUs (AMD EPYC).", "r²SCAN+rVV10 single point of a molecule in our DFT code, with a search for lower electronic states (37 atoms): 48 s on 16 vCPUs (AMD EPYC).", "r²SCAN+rVV10 search for saddles and their ends in our DFT code, with the learned potential PET-MAD choosing the steps (121 atoms): 16,232 s on 16 vCPUs (Intel Xeon).", "search for the lowest product with the learned potential PET-MAD and D3(BJ) (121 atoms): 530 s on 16 vCPUs (Intel Xeon).", "r²SCAN+rVV10 relaxation of a molecule in our DFT code, with the learned potential PET-MAD choosing the steps, 2 runs (10 atoms): 26 to 33 s each on 8 vCPUs (AMD EPYC, Intel Xeon).", "r²SCAN+rVV10 single point of a molecule in our DFT code, with a search for lower electronic states, 2 runs (10 atoms): 25 to 33 s each on 8 vCPUs (AMD EPYC).", "rev-vdW-DF2 single point in our DFT code, with a search for lower electronic states, 2 runs (84 to 111 atoms): 105 to 150 s each on 16 vCPUs (AMD EPYC).", "RPBE single point in our DFT code, with a search for lower electronic states, 2 runs (84 to 111 atoms): 109 to 151 s each on 16 vCPUs (AMD EPYC, Intel Xeon 6975P-C).", "HSE06-D3(BJ) single point in our DFT code, with a search for lower electronic states (111 atoms): 29 s on one H100.", "ωB97M-V single point in our DFT code, with a search for lower electronic states (111 atoms): 81 s on one H100.", "rev-vdW-DF2 single point of a molecule in our DFT code, with a search for lower electronic states (37 atoms): 21 s on 16 vCPUs (AMD EPYC).", "RPBE single point of a molecule in our DFT code, with a search for lower electronic states (37 atoms): 14 s on 16 vCPUs (AMD EPYC).", "HSE06-D3(BJ) single point of a molecule in our DFT code, with a search for lower electronic states (37 atoms): 14 s on one H200.", "rev-vdW-DF2 single point of a molecule in our DFT code, with a search for lower electronic states (10 atoms): 20 s on 8 vCPUs (AMD EPYC).", "RPBE single point of a molecule in our DFT code, with a search for lower electronic states (10 atoms): 13 s on 8 vCPUs (AMD EPYC).", "HSE06-D3(BJ) single point of a molecule in our DFT code, with a search for lower electronic states (10 atoms): 24 s on 8 vCPUs (AMD EPYC).", "HSE06-D3(BJ) single point in our DFT code, with a search for lower electronic states (84 atoms): 25 s on one H200.", "rev-vdW-DF2 single points on 3 structures in our DFT code, with a search for lower electronic states (121 atoms): 1,625 s on 16 vCPUs (Intel Xeon).", "RPBE single points on 3 structures in our DFT code, with a search for lower electronic states (121 atoms): 825 s on 16 vCPUs (Intel Xeon).", "HSE06-D3(BJ) single points on 3 structures in our DFT code, with a search for lower electronic states (121 atoms): 87 s on one H100.", "r²SCAN+rVV10 force constants by finite differences in our DFT code, 5 runs (37 to 121 atoms): 777 to 3,651 s each on 16 vCPUs (AMD EPYC, Intel Xeon).", "r²SCAN+rVV10 force constants by finite differences in our DFT code (10 atoms): 162 s on 8 vCPUs (AMD EPYC).", "single points of a molecule or a capped cluster in HSE06-D3(BJ), ωB97M-V, r²SCAN+rVV10, in a triple-zeta basis, in our DFT code, 3 runs (10 to 37 atoms): 8 to 85 s each on 8 vCPUs (AMD EPYC, AMD EPYC 9755).", "single points of a molecule or a capped cluster in HSE06-D3(BJ), ωB97M-V, r²SCAN+rVV10, in a triple-zeta basis, in our DFT code, 3 runs (47 to 57 atoms): 117 to 263 s each on 16 vCPUs (Intel Xeon)."]}